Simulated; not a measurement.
{"formula": "CeAmPo6", "space_group": "Amm2", "property": "Bader charges", "method": {"name": "r²SCAN+rVV10, with Bader's analysis of the density", "program": "our DFT code", "known_error": "In our tests on over 100 crystals, our DFT code's and VASP's mean charges of an element differed by 0.01 e in the median, and by about 0.3 e at most, in perchlorates, where our DFT code's match a calculation with all the electrons."}, "notes": ["Sites are numbered by element in the order of the structure's list, and are given only where an element's atoms differ by 0.05 e or more.", "A Bader charge is not an oxidation state: in a salt it's usually smaller, and in an alloy it also counts how the atoms share the space.", "Our own script averages the atoms' charges, and gives any maximum of the density on a bond between two like atoms of a non-metal or metalloid to those atoms.", "Electrons between the atoms, as in an electride, count as an atom's unless the density has a maximum there.", "The values leave out spin–orbit coupling.", "The remaining notes are on the crystal's structure and ground state.", "One compound that might be among its lowest competing phases, Ce₁₀Po₁₉ (structure by analogy, space group P4_2/n, with 58 atoms in its primitive cell), went uncalculated, so the energy above the hull may be too low.", "Nearly all the compounds of Am and Po from which the hull is built are copies of like elements' compounds, so a missing competing phase is likelier than usual.", "r²SCAN leaves the 4f electron of trivalent Ce at the Fermi level, which can make an insulator a metal. A partly filled 4f shell has several states in r²SCAN, and a calculation can end in one that is up to 0.1 eV per atom above the lowest.", "A partly filled 5f shell has several states in r²SCAN, and a calculation can end in one that is up to 0.1 eV per atom above the lowest, with another gap and another ranking of the magnetic orders. In our tests, r²SCAN's volumes for metals with moments on americium ran from 4 to 15% too large. In our tests against measurement, r²SCAN bound trivalent americium too weakly, by about 0.8 eV for each Am atom, and tetravalent by 0.4. So it can make americium divalent where it really isn't.", "The ground state's moments on americium are the spins alone, without the orbital moments that spin–orbit coupling brings. In trivalent americium, the usual kind, the orbital moment cancels the spin, so americium may really have no moment.", "DFT can miss strong correlation in the 5f bands of americium, so the real states at the Fermi level may be quite different.", "r²SCAN+rVV10 can give a metal moments that are too large, or that the real one lacks, and can choose the wrong order."], "caution": "The crystal's structure or ground state is in some doubt; see the notes after the results.", "structure": {"cell": {"a": 4.543, "b": 4.542, "c": 26.622}, "sites": [["Ce", "2a", 0, 0, 0], ["Am", "2b", 0.5, 0, 0.34], ["Po", "2a", 0, 0, 0.2406], ["Po", "2a", 0, 0, 0.5978], ["Po", "2a", 0, 0, 0.8736], ["Po", "2b", 0.5, 0, 0.0982], ["Po", "2b", 0.5, 0, 0.4659], ["Po", "2b", 0.5, 0, 0.7414]], "relaxed_in": "r²SCAN+rVV10", "starting_structure": "a guess, made by putting other elements into another crystal's structure, with its cell estimated from like compounds, by learned potentials and a fit to DFT's volumes"}, "values": {"mean_charges_e": {"Ce": 1.56, "Am": 1.34, "Po": -0.48}, "charges_of_unlike_sites_e": {"Po1": -0.22, "Po2": -0.26, "Po3": -0.95, "Po4": -0.26, "Po5": -0.98, "Po6": -0.23}, "mean_basin_volumes_Å3": {"Ce": 22.6, "Am": 23.5, "Po": 38.1}}, "ground_state": {"method": "r²SCAN+rVV10", "program": "our DFT code", "energy_above_hull_meV_per_atom": 13, "magnetic_order": "ferromagnetic", "kind_of_order_is_decided_in_this_method": false}, "notes_on_the_results": {"notes": ["The remaining notes are on the crystal's structure and ground state.", "The magnetic order is undecided, since the lowest states are too close to rank with confidence.", "Spin–orbit coupling takes the ground state's density of states at the Fermi level from 0.62 to 0.88 per eV per atom. So large a change may come from a sharp peak, and is then unreliable."]}, "run_times": {"this_property": ["Our DFT code, r²SCAN+rVV10 single point with Bader charges (8 atoms, 432 k-points, spin-polarised): 5.4 min on 16 vCPUs (Intel Xeon)."]}}